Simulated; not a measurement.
{"formula": "MgHfIr2", "space_group": "P4/mmm", "property": "electric field gradients and quadrupole couplings", "method": {"name": "r²SCAN", "program": "dft", "known_error": "These runs use's own PAW data, which differ from the ground state's."}, "notes": ["The gradients are for atoms at rest. Vzz is the tensor's principal value of largest size. A coupling is the size of eQVzz/h, for the isotope's tabulated quadrupole moment Q (Stone, IAEA, INDC(NDS)-0833, 2021).", "Spin–orbit coupling is left out, which can move the gradients at and beside Hf and Ir. In our tests it moved some heavy elements' by next to nothing, and Bi's in Bi₂Se₃ by over half."], "caution": "Some of these results are doubtful; see the notes after them.", "values": {"sites": {"Mg": {"Vzz_1e21_V_per_m2": 0.08, "asymmetry": 0.0, "isotope": "25Mg", "quadrupole_coupling_size_MHz": 0.406, "highest_NQR_line_MHz": 0.122}, "Hf": {"Vzz_1e21_V_per_m2": -5.4, "asymmetry": 0.0, "isotope": "177Hf", "quadrupole_coupling_size_MHz": 440, "highest_NQR_line_MHz": 94.3}, "Ir": {"Vzz_1e21_V_per_m2": 13.2, "asymmetry": 0.41, "Vzz_axis": "along c", "isotope": "191Ir", "quadrupole_coupling_size_MHz": 261, "highest_NQR_line_MHz": 134}}}, "structure": {"cell": {"a": 4.41, "c": 3.288}, "sites": [["Mg", "1a", 0, 0, 0], ["Hf", "1c", 0.5, 0.5, 0], ["Ir", "2e", 0, 0.5, 0.5]], "relaxed_in": "r²SCAN", "starting_structure": "a calculated one from the Open Quantum Materials Database"}, "ground_state": {"method": "r²SCAN", "program": "dft", "energy_above_hull_meV_per_atom": 43, "magnetic_order": "none"}, "notes_on_the_results": {"notes": ["By Löwdin's projections in the DFT code, Ir's d orbitals hold 8.23 electrons, and dxy + dx²−y² − (dxz + dyz)/2 − dz² is −0.05, with z along the axis of Vzz. These counts move charge from anions to cations, so they compare only between sites with like neighbours, and to about 0.03 electron. A positive imbalance makes Vzz more positive, but uneven p orbitals, which aren't counted, often outweigh it.", "The gradient at Ir is less sure than the known error says.", "At Mg and Hf, a coarser mesh of k-points may change the gradient by up to a quarter, or by 0.04 × 10²¹ V/m² where it is small.", "The remaining notes are on the crystal's structure and ground state.", "The crystal lies 43 meV per atom above another structure of this formula, one from the Materials Project in space group Fm-3m."]}, "run_times": {"this_property": ["r²SCAN single point with electric field gradients (4 atoms, 15,552 k-points): 5.6 min on 4 vCPUs (Intel Xeon).", "r²SCAN single point with electric field gradients on a coarser k-mesh as a check (4 atoms, 5,746 k-points): 35 s on 4 vCPUs (Intel Xeon).", "r²SCAN single point (4 atoms, 3,240 k-points): 39 s on 4 vCPUs (Intel Xeon).", "Together these used 27 vCPU-minutes."]}}